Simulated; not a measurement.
{"formula": "Sr6N3I2Cl", "space_group": "P-3m1", "property": "effective masses", "method": {"name": "r²SCAN+rVV10 without spin–orbit coupling or phonons, as the bare bands' conductivity masses, averaged over each edge's carriers at 300 K", "program": "The DFT code and BoltzTraP2 26.3.1", "known_error": "We have no test on bands as narrow as its holes', whose masses depend strongly on the functional, and whose real carriers often hop as small polarons, while in our tests the electrons' masses of 12 semiconductors were 8% off HSE06's."}, "notes": ["A carrier's mass is the harmonic mean over directions.", "The distance to the next band is the least at one k-point, among the states within 0.1 eV of the edge.", "Values are capped at 50 mₑ. A heavier mass is only rough, and the interpolation's noise can make it far too light.", "The remaining notes are on the crystal's structure and ground state.", "The gap in r²SCAN+rVV10 is typically 20 to 30% too narrow, by our tests."], "structure": {"cell": {"a": 3.956, "c": 22.364}, "sites": [["Sr", "2c", 0, 0, 0.287], ["Sr", "2d", "1/3", "2/3", 0.059], ["Sr", "2d", "1/3", "2/3", 0.595], ["N", "1a", 0, 0, 0], ["N", "2d", "1/3", "2/3", 0.3461], ["I", "2d", "1/3", "2/3", 0.8271], ["Cl", "1b", 0, 0, 0.5]], "relaxed_in": "r²SCAN+rVV10", "starting_structure": "a calculated one, made by putting other elements into a structure from the Materials Project or the Crystallography Open Database and relaxing it with the learned potential PET-OMat"}, "values": {"electron_mass_mₑ": 0.56, "electron_masses_by_direction_mₑ": {"in the ab plane": 0.51, "along c": 0.66}, "electron_density_of_states_mass_mₑ": 1.3, "effective_density_of_conduction_states_at_300_K_per_cm3": 3.6e+19, "conduction_bottom_at": "M", "distance_to_the_next_conduction_band_eV": 0.07, "hole_mass_mₑ": 13, "hole_masses_by_direction_mₑ": {"in the ab plane": 9.1, "along c": "over 50"}, "hole_density_of_states_mass_mₑ": 24, "effective_density_of_valence_states_at_300_K_per_cm3": 3e+21, "valence_top_at": "M", "distance_to_the_next_valence_band_eV": 0.0}, "ground_state": {"method": "r²SCAN+rVV10", "program": "dft", "energy_above_hull_meV_per_atom": 4, "magnetic_order": "none"}, "notes_on_the_results": {"notes": ["Holes, whose edge lies at M: 9.09 mₑ in the ab plane and 82 along c, with a harmonic mean of 12.9. Their density-of-states mass, with all bands and valleys, is 24.4 mₑ. At the edge's own wavevector, the next band lies 0.02 eV lower. Among the states within 0.1 eV of the edge, that vertical distance falls to zero."]}, "run_times": {"this_property": ["r²SCAN+rVV10 single point with band energies (12 atoms, 36 k-points, bands at 27 k-points): 14 s on 4 vCPUs (AMD EPYC).", "r²SCAN+rVV10 single point with band energies, 5 runs (12 atoms, 36 k-points): from 4 s (bands at 61 k-points) to 15 s (bands at 320 k-points) on 16 vCPUs (AMD EPYC), summing to 51 s.", "BoltzTraP2, band interpolation and Boltzmann transport (12 atoms, 11 bands, 385 irreducible k-points): 17 s on 4 vCPUs (Intel Xeon).", "Together these used 16 vCPU-minutes."]}}